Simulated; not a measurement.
{"formula": "GdBi3V4O16", "space_group": "C222", "property": "electric field gradients and quadrupole couplings", "method": {"name": "r²SCAN", "program": "dft", "known_error": "In our tests on 74 crystals, none a known magnet or with a U, 83 quadrupole couplings lay typically 10% from the measured ones, but small ones can be far off, and in four salts with nearly degenerate d orbitals Fe's Mössbauer splittings were mostly 1.6 to 3 times too large."}, "notes": ["The gradients are for atoms at rest. Vzz is the tensor's principal value of largest size. A coupling is the size of eQVzz/h, for the isotope's tabulated quadrupole moment Q (Stone, IAEA, INDC(NDS)-0833, 2021, and for Bi arXiv:2503.19488). A site's number counts its element's sites in the structure's order. The gradients are calculated with harder PAW data than usual, which can change the gradients at elements other than Bi by about a tenth.", "Spin–orbit coupling is left out, which can move the gradients at and beside Gd and Bi. In our tests it moved some heavy elements' by next to nothing, and Bi's in Bi₂Se₃ by over half.", "The gradient at Gd is less sure than the known error says: in our tests on three metals, Gd's was 0.4 to 1.6 times the measured one.", "The gradients are those of the magnetic state, whose order, uneven filling of the orbitals or slight distortion can give a site a gradient or an asymmetry that the structure's symmetry forbids. Where it makes a site's atoms differ, the largest is given. An NQR line leaves out the hyperfine field of that order, which would split it.", "The remaining notes are on the crystal's structure and ground state.", "With spin–orbit coupling a gap in r²SCAN is usually too narrow, so it needn't be nearer the real one than the gap without.", "r²SCAN can choose the wrong magnetic order, or give one to a crystal that really has none."], "caution": "The crystal's structure or ground state is in some doubt; see the notes after the results.", "structure": {"cell": {"a": 6.415, "b": 10.296, "c": 10.304}, "sites": [["Gd", "2a", 0, 0, 0], ["Bi", "2c", 0.5, 0, 0.5], ["Bi", "4k", 0.25, 0.25, 0.2486], ["V", "2b", 0, 0.5, 0], ["V", "2d", 0, 0, 0.5], ["V", "4k", 0.25, 0.25, 0.7529], ["O", "8l", 0.081, 0.1585, 0.8435], ["O", "8l", 0.081, 0.3407, 0.6616], ["O", "8l", 0.1696, 0.0908, 0.4093], ["O", "8l", 0.1722, 0.4103, 0.0897]], "relaxed_in": "r²SCAN", "starting_structure": "a guess, made by putting other elements into another crystal's structure, and relaxing or resizing it with learned potentials"}, "values": {"sites": {"Gd": {"Vzz_1e21_V_per_m2": 6.24, "asymmetry": 0.21, "isotope": "155Gd", "quadrupole_coupling_size_MHz": 192, "highest_NQR_line_MHz": 96.6}, "Bi1": {"Vzz_1e21_V_per_m2": 7.47, "asymmetry": 0.11, "Vzz_axis": "along a", "isotope": "209Bi", "quadrupole_coupling_size_MHz": 76.3, "highest_NQR_line_MHz": 12.7}, "Bi2": {"Vzz_1e21_V_per_m2": 9.39, "asymmetry": 0.0, "Vzz_axis": "along a", "isotope": "209Bi", "quadrupole_coupling_size_MHz": 95.9, "highest_NQR_line_MHz": 16.0}, "V1": {"Vzz_1e21_V_per_m2": -4.09, "asymmetry": 0.01, "isotope": "51V", "quadrupole_coupling_size_MHz": 5.14, "highest_NQR_line_MHz": 1.1}, "V2": {"Vzz_1e21_V_per_m2": -3.14, "asymmetry": 0.02, "isotope": "51V", "quadrupole_coupling_size_MHz": 3.95, "highest_NQR_line_MHz": 0.847}, "V3": {"Vzz_1e21_V_per_m2": -3.22, "asymmetry": 0.0, "isotope": "51V", "quadrupole_coupling_size_MHz": 4.04, "highest_NQR_line_MHz": 0.866}, "O1": {"Vzz_1e21_V_per_m2": -2.33, "asymmetry": 0.52, "isotope": "17O", "quadrupole_coupling_size_MHz": 1.44, "highest_NQR_line_MHz": 0.413}, "O2": {"Vzz_1e21_V_per_m2": -3.34, "asymmetry": 0.58, "isotope": "17O", "quadrupole_coupling_size_MHz": 2.07, "highest_NQR_line_MHz": 0.586}, "O3": {"Vzz_1e21_V_per_m2": -3.33, "asymmetry": 0.52, "isotope": "17O", "quadrupole_coupling_size_MHz": 2.06, "highest_NQR_line_MHz": 0.589}, "O4": {"Vzz_1e21_V_per_m2": 2.97, "asymmetry": 0.75, "isotope": "17O", "quadrupole_coupling_size_MHz": 1.84, "highest_NQR_line_MHz": 0.507}}}, "ground_state": {"method": "r²SCAN", "program": "dft", "energy_above_hull_meV_per_atom": 2, "magnetic_order": "ferromagnetic", "kind_of_order_is_decided_in_this_method": false}, "notes_on_the_results": {"notes": ["By Löwdin's projections, Bi1's p orbital along the axis of Vzz holds 0.46 electrons, and the two across it 0.48 each on average; Bi2's p orbital along the axis of Vzz holds 0.46 electrons, and the two across it 0.48 each on average. These counts move charge from anions to cations, so they compare only between sites with like neighbours, and to about 0.03 electron. In our tests an imbalance of under 0.2 electron followed the gradient poorly.", "The remaining notes are on the crystal's structure and ground state.", "The magnetic order is undecided, since the lowest states are too close to rank with confidence.", "Without spin–orbit coupling, a wide gap in r²SCAN of an oxide of Bi is typically within about 10% of the measured edge of absorption."]}, "run_times": {"this_property": ["r²SCAN single point with electric field gradients (24 atoms, 108 k-points, spin-polarised, 800 eV cutoff): 3.7 min on 16 vCPUs (Intel Xeon).", "r²SCAN single point (24 atoms, 108 k-points, spin-polarised): 63 s on 16 vCPUs (Intel Xeon).", "Together these used 76 vCPU-minutes."]}}